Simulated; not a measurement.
{"formula": "Y4N2S3", "space_group": "C2/m", "property": "Bader charges", "method": {"name": "r²SCAN, with Bader's analysis of the density", "program": "our DFT code", "known_error": "In our tests on over 100 crystals, our DFT code's and VASP's mean charges of an element differed by 0.01 e in the median, and by about 0.3 e at most, in perchlorates, where our DFT code's match a calculation with all the electrons."}, "notes": ["A Bader charge is not an oxidation state: in a salt it's usually smaller, and in an alloy it also counts how the atoms share the space.", "Our own script averages the atoms' charges, and gives any maximum of the density on a bond between two like atoms of a non-metal or metalloid to those atoms.", "The remaining notes are on the crystal's structure and ground state.", "The gap in r²SCAN is typically 20 to 30% too narrow, by our tests."], "caution": "The crystal's structure or ground state is in some doubt; see the notes after the results.", "values": {"mean_charges_e": {"Y": 2.01, "N": -1.84, "S": -1.45}, "mean_basin_volumes_Å3": {"Y": 14.6, "N": 19.4, "S": 31.3}}, "structure": {"cell": {"a": 12.925, "b": 3.832, "c": 9.854, "beta": 128.43}, "sites": [["Y", "4i", 0.2401, 0, 0.3518], ["Y", "4i", 0.437, 0, 0.1461], ["N", "4i", 0.3566, 0, 0.6388], ["S", "2a", 0, 0, 0], ["S", "4i", 0.1734, 0, 0.7833]], "relaxed_in": "r²SCAN", "starting_structure": "a calculated one from the Materials Project"}, "ground_state": {"method": "r²SCAN", "program": "our DFT code", "energy_above_hull_meV_per_atom": 0, "magnetic_order": "none"}, "notes_on_the_results": {"notes": ["The remaining notes are on the crystal's structure and ground state.", "Learned potentials relaxed some other structures of this formula and put them higher, and DFT didn't calculate them, so one may still be lower."]}, "run_times": {"this_property": ["Our DFT code, r²SCAN single point with Bader charges (9 atoms, 200 k-points): 13 s on 4 vCPUs (AMD EPYC)."]}}